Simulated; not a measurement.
{"formula": "Ni2Pd5", "space_group": "I4/mmm", "property": "band gap", "method": {"name": "HSE06, without phonons or spin–orbit coupling", "program": "dft", "known_error": "In our tests HSE06 closed several narrow gaps, of up to 0.3 eV, and an optical one of 0.75 eV. A zero can also be false where the real crystal has a lower symmetry."}, "notes": ["The remaining notes are on the crystal's structure and ground state.", "r²SCAN can give a metal moments that are too large, or that the real one lacks, and can choose the wrong order."], "structure": {"cell": {"a": 2.728, "c": 25.859}, "sites": [["Ni", "4e", 0, 0, 0.2774], ["Pd", "2a", 0, 0, 0], ["Pd", "4e", 0, 0, 0.1554], ["Pd", "4e", 0, 0, 0.4228]], "relaxed_in": "r²SCAN", "starting_structure": "a calculated one from the Alexandria database"}, "values": {"band_gap_eV": 0.0}, "ground_state": {"method": "r²SCAN", "program": "dft", "energy_above_hull_meV_per_atom": 27, "band_gap_eV": 0.0, "magnetic_order": "ferromagnetic"}, "notes_on_the_results": {"notes": ["Neither spin has a gap at the Fermi level in HSE06.", "The remaining notes are on the crystal's structure and ground state.", "Another structure of this formula, one from our own calculations in space group I4/mmm too but with its atoms arranged differently, lies 25 meV per atom below the crystal."]}, "run_times": {"this_property": ["HSE06 single point with band energies (7 atoms, 200 k-points, bands at 10 k-points, spin-polarised): 8.3 min on 16 vCPUs (AMD EPYC).", "HSE06 single point (7 atoms, 200 k-points, spin-polarised): 68 s on 16 vCPUs (AMD EPYC).", "Together these used 2.5 vCPU-hours."]}}